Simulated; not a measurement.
{"formula": "MgSiAs2", "space_group": "I-42d", "property": "band gap", "method": {"name": "HSE06, without phonons or spin–orbit coupling, but for the values that name the coupling", "program": "dft", "known_error": "In our tests on 150 semiconductors to which it gave 1 to 4 eV, HSE06 missed the measured gap by 0.3 eV on average, and was up to about 1 eV too narrow in ionic ones."}, "values": {"band_gap_eV": 1.81, "gap_type": "direct", "valence_top_at": "Γ", "conduction_bottom_at": "Γ", "least_direct_gap_eV": 1.81, "band_gap_with_spin_orbit_eV": 1.77}, "measured": ["The measured optical gap is 1.83 eV, at an unstated temperature, taken here to be of the form with space group I-42d (quoted by Zhang et al., 2023).", "A measured optical gap includes the effect of vibrations, which usually narrow it, by as much as 1 eV in the widest gaps. The exciton's binding lowers it too, and only some calculations include that. It can lie above a calculated one where the gap is indirect or forbidden, or where it is read from a Tauc plot, which depends on the kind of transition that is assumed.", "Measured: band gap 1.83 eV."], "structure": {"cell": {"a": 5.917, "c": 10.686}, "sites": [["Mg", "4a", 0, 0, 0], ["Si", "4b", 0, 0, 0.5], ["As", "8d", 0.2865, 0.25, 0.125]], "relaxed_in": "r²SCAN", "starting_structure": "a calculated one from the Materials Project"}, "ground_state": {"method": "r²SCAN", "program": "dft", "energy_above_hull_meV_per_atom": 0, "band_gap_eV": 1.52, "magnetic_order": "none"}, "notes_on_the_results": {"notes": ["The gap with spin–orbit coupling is HSE06's, less the 0.04 eV that the coupling takes from the gap in r²SCAN on this structure."]}, "run_times": {"this_property": ["HSE06 single point with band energies (8 atoms, 75 k-points, bands at 3 k-points): 28 s on 16 vCPUs (AMD EPYC).", "r²SCAN+SOC single point with band energies (8 atoms, 75 k-points, with a search for the band edges): 61 s on 16 vCPUs (Intel Xeon).", "Together these used 24 vCPU-minutes.", "Of these, the runs added for a study of the band edges with spin–orbit coupling used 16 vCPU-minutes."]}}